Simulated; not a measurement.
{"formula": "Y2Au2Si3", "space_group": "Cmcm", "property": "Mössbauer parameters", "of": {"nucleus": "197Au"}, "method": {"name": "r²SCAN", "program": "dft", "known_error": "Those of linear gold(I) were 11 to 38% too small, and those of square-planar gold(III) up to 1.9 mm/s off, most of all where the measured one is near zero."}, "notes": ["Spin–orbit coupling is left out, which can move the gradients at and beside Au. In our tests it moved some heavy elements' by next to nothing, and Bi's in Bi₂Se₃ by over half.", "The line was fitted to shifts from −1.47 to +2.45 mm/s, so one outside that range may be further off."], "values": {"sites": {"Au": {"isomer_shift_mm_per_s": null, "quadrupole_splitting_mm_per_s": -1.1, "Vzz_1e21_V_per_m2": -10.3, "asymmetry": 0.11, "Vzz_axis": "at 50° to its shortest bond (to Si)"}}}, "structure": {"cell": {"a": 4.279, "b": 18.066, "c": 6.897}, "sites": [["Y", "4c", 0, 0.0506, 0.25], ["Y", "4c", 0, 0.8472, 0.25], ["Au", "8f", 0, 0.3156, 0.549], ["Si", "4c", 0, 0.2233, 0.25], ["Si", "8f", 0, 0.4434, 0.0773]], "relaxed_in": "r²SCAN", "starting_structure": "a calculated one from the Alexandria database"}, "ground_state": {"method": "r²SCAN", "program": "dft", "energy_above_hull_meV_per_atom": 61, "magnetic_order": "none"}, "notes_on_the_results": {"notes": ["The parameters are for atoms at rest. Velocities are for the γ ray of 77.3 keV. The splitting has the sign of eQVzz, for the ground level's tabulated quadrupole moment Q of +547 mb (Stone, IAEA, INDC(NDS)-0833, 2021).", "At Au the isomer shift comes out as +2.68 mm/s.", "By Löwdin's projections in the DFT code, Au's d orbitals hold 9.57 electrons, and dxy + dx²−y² − (dxz + dyz)/2 − dz² is +0.03, with z along the axis of Vzz. These counts move charge from anions to cations, so they compare only between sites with like neighbours, and to about 0.03 electron. A positive imbalance makes Vzz more positive, but uneven p orbitals, which aren't counted, often outweigh it.", "The isomer shift is against a source in Pt, from the density at the nucleus by a straight line that is fitted to the measured shifts of 12 sites. It misses those by nearly a fifth of their range, so the shift isn't given as a value."]}, "run_times": {"this_property": ["r²SCAN single point with electric field gradients (14 atoms, 750 k-points): 2.1 min on 4 vCPUs (Intel Xeon).", "r²SCAN single point with electric field gradients on a coarser k-mesh as a check (14 atoms, 360 k-points): 26 s on 4 vCPUs (Intel Xeon).", "r²SCAN single point (14 atoms, 360 k-points): 12 s on 16 vCPUs (AMD EPYC).", "Together these used 13 vCPU-minutes."]}}